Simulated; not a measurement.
{"formula": "TiP2O6F2", "space_group": "P-3m1", "property": "one free layer's structure and bands, and the energy to peel it off the crystal", "method": {"name": "r²SCAN+rVV10, with HSE06 for the gap that is marked so", "program": "dft", "known_error": "In our tests its exfoliation energies lay within the wide scatter of measurements for three crystals and 35% under the one measurement for a fourth, the gaps of 11 monolayers were on average a fifth narrower than tunnelling spectra give on a substrate (which itself narrows them), and the ionisation energies of three dichalcogenides were within 0.15 eV of the usual values on a substrate, so that with the narrow gaps their affinities came out 0.4 to 0.6 eV too large, while wide-gap BN's ionisation energy was 1.5 eV too small. Those tests were all without HSE06."}, "notes": ["The layer's values leave out spin–orbit coupling.", "The shortest contact between the crystal's layers is F–F.", "The layer was relaxed with about 14 Å of vacuum between its images, keeping its symmetry, and wasn't tested for distortions or unstable vibrations. Its cell is converged to about 0.3% by its stress, with any steps made between relaxations in fixed cells.", "The space group and the ground state are the bulk crystal's, as are the sizes of the errors in the later notes, though their warnings about the method hold for the layer too.", "The remaining notes are on the crystal's structure and ground state.", "The gap in r²SCAN+rVV10 is typically 20 to 30% too narrow, by our tests."], "caution": "Some of these results are doubtful; see the notes after them.", "structure": {"free_layer": {"layer_group_in_its_standard_setting": "p-3m1", "cell": {"a": 5.231, "b": 5.231, "gamma": 120.0}, "columns": ["element", "x", "y", "height_Å"], "atoms": [["Ti", 0.0, 0.0, 0.0], ["P", 0.3333, 0.6667, -1.529], ["P", 0.6667, 0.3333, 1.529], ["O", 0.173, 0.3459, -1.122], ["O", 0.173, 0.827, -1.122], ["O", 0.6541, 0.827, -1.122], ["O", 0.3459, 0.173, 1.122], ["O", 0.827, 0.173, 1.122], ["O", 0.827, 0.6541, 1.122], ["F", 0.3333, 0.6667, -3.067], ["F", 0.6667, 0.3333, 3.067]], "relaxed_in": "r²SCAN+rVV10"}, "bulk_crystal": {"cell": {"a": 5.239, "c": 5.78}, "sites": [["Ti", "1a", 0, 0, 0], ["P", "2d", "1/3", "2/3", 0.2616], ["O", "6i", 0.173, 0.827, 0.1934], ["F", "2d", "1/3", "2/3", 0.5293]], "relaxed_in": "r²SCAN+rVV10", "starting_structure": "a calculated one, made by putting other elements into a structure from the Materials Project or the Crystallography Open Database and relaxing it with the learned potential PET-OMat"}}, "values": {"exfoliation_energy_meV_per_Å2": 17.8, "exfoliation_energy_meV_per_atom": 38, "layer_band_gap_eV": 2.83, "layer_gap_is_direct": true, "layer_valence_top_at": "Γ", "layer_conduction_bottom_at": "Γ", "layer_band_gap_hse06_eV": 4.11, "layer_ionisation_energy_eV": 8.15, "layer_electron_affinity_eV": 5.32, "layer_magnetic_order": "none", "layer_thickness_between_outermost_nuclei_Å": 6.13, "layer_strain_when_freed_percent": -0.2, "layer_spacing_in_the_crystal_Å": 5.78, "shortest_contact_between_layers_Å": 3.04}, "ground_state": {"method": "r²SCAN+rVV10", "program": "dft", "energy_above_hull_meV_per_atom": 0, "magnetic_order": "none"}, "notes_on_the_results": {"notes": ["Where the edges lie is less sure than the gap, since other valleys may come close.", "In HSE06, by the DFT code, at the same positions and without spin–orbit coupling, the layer's gap is 4.11 eV, direct or nearly so. The crystal's gap in HSE06 is 4.08 eV."]}, "run_times": {"this_property": ["r²SCAN+rVV10 single point, 7 runs (11 atoms): from 5 s to 11 s (both of those: 5×5×5 k-mesh) on 4 vCPUs (AMD EPYC), summing to 51 s.", "r²SCAN+rVV10 relaxation in a fixed cell, 3 runs (11 atoms, 25 k-points, cell with vacuum): from 13 s to 17 s (both of those: 6 steps) on 4 vCPUs (AMD EPYC), summing to 43 s.", "r²SCAN+rVV10 single point with band energies (11 atoms, 25 k-points, bands at 33 k-points, cell with vacuum): 8 s on 16 vCPUs (AMD EPYC).", "r²SCAN+rVV10 single point with band energies (11 atoms, 25 k-points, bands at 8 k-points, cell with vacuum): 10 s on 4 vCPUs (AMD EPYC).", "HSE06 single point with band energies, 2 runs (11 atoms): 17 s (100 k-points, bands at 1 k-point) and 27 s (36 k-points, bands at 2 k-points, cell with vacuum) on 16 vCPUs (AMD EPYC).", "Together these used 21 vCPU-minutes."]}}